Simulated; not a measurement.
{"formula": "K2Na2AcO4", "space_group": "C2/m", "property": "band gap", "method": {"name": "HSE06, without phonons or spin–orbit coupling", "program": "dft", "known_error": "We have no test on such magnets, and in our tests on 44 magnetic insulators of 3d metals HSE06 missed the measured gap by 0.7 eV on average."}, "notes": ["The least direct gap is taken within one spin.", "HSE06 with spin–orbit coupling isn't set up here for magnets.", "Spin–orbit coupling, which is left out, may change this gap.", "Coordinates of k are in the reciprocal axes of the conventional cell.", "The remaining notes are on the crystal's structure and ground state.", "r²SCAN can give a metal moments that are too large, or that the real one lacks, and can choose the wrong order."], "caution": "The crystal's structure or ground state is in some doubt; see the notes after the results.", "structure": {"cell": {"a": 12.708, "b": 3.824, "c": 9.021, "beta": 126.58}, "sites": [["K", "4i", 0.1821, 0, 0.7942], ["Na", "4i", 0.3564, 0, 0.6179], ["Ac", "2a", 0, 0, 0], ["O", "4i", 0.2064, 0, 0.3023], ["O", "4i", 0.4335, 0, 0.112]], "relaxed_in": "r²SCAN", "starting_structure": "a calculated one from the Alexandria database"}, "values": {"band_gap_eV": 0.54, "gap_type": "indirect", "valence_top_at": "zone-boundary point k = (0.5, 0.5, −0.5)", "conduction_bottom_at": "zone-boundary point k = (0, 0, 0.5)", "least_direct_gap_eV": 0.72, "least_direct_gap_at": "zone-boundary point k = (0, 0, 0.5)", "band_gap_with_spin_orbit_eV": null, "sizes_of_the_largest_moments_within_atomic_spheres_μB": {"O": 0.44}}, "ground_state": {"method": "r²SCAN", "program": "dft", "energy_above_hull_meV_per_atom": 71, "band_gap_eV": 0.0, "band_gap_with_spin_orbit_eV": 0.0, "magnetic_order": "ferromagnetic", "kind_of_order_is_decided_in_this_method": false}, "notes_on_the_results": {"notes": ["Both edges belong to the minority spin.", "The structure was relaxed as a metal's, since r²SCAN leaves it no gap.", "The remaining notes are on the crystal's structure and ground state.", "The magnetic order is undecided, since the lowest states are too close to rank with confidence.", "The crystal's carriers and moments are those of holes in its anions' p bands. A functional without exact exchange spreads such holes too far, and so can a hybrid on the same symmetric structure. A real crystal would probably trap them, on single anions or in bonds between two, and not be a magnetic metal."]}, "run_times": {"this_property": ["HSE06 single point with band energies, 2 runs (9 atoms, 108 k-points, spin-polarised): 35 s (bands at 5 k-points) and 87 s (bands at 6 k-points) on 16 vCPUs."]}}